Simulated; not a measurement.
{"formula": "Ag5Au2Bi", "space_group": "Immm", "property": "Bader charges", "method": {"name": "r²SCAN, with Bader's analysis of the density", "program": "our DFT code", "known_error": "In our tests on over 100 crystals, our DFT code's and VASP's mean charges of an element differed by 0.01 e in the median, and by about 0.3 e at most, in perchlorates, where our DFT code's match a calculation with all the electrons."}, "notes": ["A Bader charge is not an oxidation state: in a salt it's usually smaller, and in an alloy it also counts how the atoms share the space.", "Our own script averages the atoms' charges, and gives any maximum of the density on a bond between two like atoms of a non-metal or metalloid to those atoms.", "Electrons between the atoms, as in an electride, count as an atom's unless the density has a maximum there.", "The values leave out spin–orbit coupling."], "values": {"mean_charges_e": {"Ag": 0.08, "Au": -0.35, "Bi": 0.32}, "mean_basin_volumes_Å3": {"Ag": 17.8, "Au": 20.3, "Bi": 24.0}}, "structure": {"cell": {"a": 3.021, "b": 9.173, "c": 11.098}, "sites": [["Ag", "2a", 0, 0, 0], ["Ag", "8l", 0, 0.2757, 0.3682], ["Au", "4i", 0, 0, 0.2507], ["Bi", "2d", 0.5, 0, 0.5]], "relaxed_in": "r²SCAN", "starting_structure": "a calculated one from the Alexandria database"}, "ground_state": {"method": "r²SCAN", "program": "our DFT code", "energy_above_hull_meV_per_atom": 105, "magnetic_order": "none"}, "run_times": {"this_property": ["Our DFT code, r²SCAN single point with Bader charges (8 atoms, 576 k-points): 42 s on 4 vCPUs (Intel Xeon)."]}}